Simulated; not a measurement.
{"material": "amorphous As₄₀Te₄₂Se₁₈", "nominal_atomic_percent": {"As": 40.0, "Se": 18.0, "Te": 42.0}, "how_its_cells_were_made": "A learned potential (a NEP) cooled 6 melts of about 100 atoms (starting temperature 1200 K) at 0.7 K/ps, under 0.3 GPa, and another, PET-MAD, annealed them. VASP, in r²SCAN+rVV10 without spin, then relaxed each glass's atoms and volume at 0 K. The melts were cooled under a load, which was chosen to bring six trial glasses near their measured densities. So fast a quench leaves more disorder than a real glass has, and the composition may really crystallise or unmix.", "cells": 6, "density": {"method": "The volume that VASP's r²SCAN+rVV10 gave after the learned potential's quench.", "known_error": "It was about 4% under the measured density in 32 chalcogenide glasses and films.", "g_per_cm3": 5.07}, "thermal_conductivity": {"method": "Calculated by the harmonic theory of Allen and Feldman, in r²SCAN+rVV10 without spin, by our plane-wave PAW DFT code. That relaxed each cell's atoms again at its volume, to 0.003 eV/Å, and found its force constants by perturbation theory, at 300 eV and Γ. They were interpolated to 4×4×4 wavevectors, with the long-ranged forces of the Born charges. Those forces are left out in cells 1, 2, 5 and 6, and the levels there are smeared by 0.05 eV. A mode's diffusivity sums its couplings to the others by the heat flux, and we gave that sum's delta function a Gaussian's standard deviation of 0.31 to 0.33 meV, which is four spacings of the lower half of the modes. The modes have Bose–Einstein statistics, and the structure is frozen at every temperature. Anharmonicity, the long free paths of sound waves, any electrons' heat and a film's interfaces are left out.", "known_error": "It usually reads low, and it failed its check on changes. For about 35 chalcogenide glasses and films at room temperature, it gave a median of about 0.75 of the measured value, and 0.6 to 1.15 for eight in ten. Most bulk selenides read about 0.7, as did Ge₂Sb₂Te₅, the best-measured film, while one laboratory's films and two Te-rich glasses mostly read high. It followed the changes among bulk Ge–Ga–Se glasses, but among like tellurides it did worse than assuming none. Other temperatures are unchecked, and many such glasses soften or crystallise below 600 K.", "numerical_tests": "In tests on about ten chalcogenide cells, another k-point moved the value at 300 K by up to 4%, and the recommended 500 eV by about 1% at most. Leaving out the Born charges' forces lowered it by 2 to 6%. VASP's force constants, with our own sum, gave 7% more in one cell. Twice the atoms moved GeSe₂'s by −1 ± 3%.", "cautions": ["Some of these results are doubtful; see the notes after them."], "at_300_k_w_per_m_k": 0.124, "its_standard_error_over_the_cells": 0.002, "by_cell_at_300_k_w_per_m_k": {"1": 0.129, "2": 0.124, "3": 0.131, "4": 0.119, "5": 0.125, "6": 0.118}, "thermal_diffusivity_at_300_k_mm2_per_s": 0.0997, "by_temperature_w_per_m_k": {"100 K": 0.117, "150 K": 0.121, "200 K": 0.123, "250 K": 0.124, "300 K": 0.124, "400 K": 0.125, "500 K": 0.125, "600 K": 0.125}, "notes_on_the_results": {"cautions": ["In cell 6, some interpolated modes away from Γ are imaginary, and are left out.", "Cell 2: Its response to a field was very uneven, or off by over 10% by the program's estimate, so it was run again without the field."]}}, "minimum_thermal_conductivity": {"method": "Cahill and Pohl's formula, for comparison, with the speeds of sound from Voigt's averages of VASP's r²SCAN+rVV10 elastic constants. For those a learned potential proposed how the ions follow a strain.", "known_error": "It reads high. For about 35 chalcogenides, the value at 300 K was a median 1.3 times the measured one, and 1.1 to 2.1 for eight in ten. Such cells' Young's moduli average about 14% under the measured ones, so the speeds are probably a little low.", "longitudinal_and_transverse_speeds_km_per_s": [2.16, 1.15], "at_300_k_w_per_m_k": 0.24, "at_high_temperature_w_per_m_k": 0.25}, "thermodynamics": {"method": "Our harmonic sums over the same r²SCAN+rVV10 modes of our DFT code, at constant volume.", "known_error": "They weren't checked against measurements. They leave out anharmonicity, expansion, the glass transition and the configurational entropy.", "heat_capacity_j_per_g_k": {"100 K": 0.194, "150 K": 0.222, "200 K": 0.235, "250 K": 0.242, "300 K": 0.246, "400 K": 0.25, "500 K": 0.252, "600 K": 0.253}, "vibrational_entropy_at_300_k_j_per_k_and_mole_of_atoms": 45.5, "zero_point_energy_mev_per_atom": 22.3}, "vibrations": {"method": "Our sums over the same harmonic r²SCAN+rVV10 modes and Allen–Feldman diffusivities of our DFT code, with the cells pooled. A participation ratio is 1 where all atoms share a mode's energy equally.", "known_error": "They weren't checked against measurements. In four cells of various glasses, VASP's wavenumbers agreed within about 5 cm⁻¹ (root mean square). So small a cell describes the lowest band poorly, and overstates a localised mode's participation ratio.", "columns": ["per cent of the modes", "their mean diffusivity in mm²/s", "per cent of the conductivity at 300 K", "their mean participation ratio at Γ", "per cent of the infrared intensity at Γ, by the Born charges of cells 3 and 4"], "by_wavenumber_per_cm": {"0 to 20": [3.6, 0.416, 15.7, 0.38, 0.5], "20 to 40": [11.4, 0.247, 29.1, 0.45, 2.8], "40 to 60": [13.3, 0.166, 22.9, 0.43, 4.5], "60 to 80": [13.0, 0.118, 15.8, 0.42, 7.6], "80 to 100": [10.3, 0.076, 8.1, 0.34, 7.6], "100 to 120": [6.2, 0.039, 2.5, 0.22, 5.1], "120 to 140": [3.4, 0.015, 0.5, 0.1, 2.5], "140 to 160": [3.7, 0.016, 0.6, 0.07, 11.0], "160 to 180": [5.0, 0.014, 0.7, 0.08, 11.0], "180 to 200": [8.7, 0.02, 1.7, 0.13, 15.7], "200 to 220": [8.3, 0.017, 1.3, 0.12, 13.4], "220 to 240": [6.8, 0.01, 0.7, 0.09, 10.9], "240 to 260": [4.7, 0.007, 0.3, 0.08, 5.2], "260 to 280": [1.6, 0.004, 0.1, 0.05, 2.3]}}, "run_times": ["r²SCAN+rVV10 relaxation, perturbation theory and Allen–Feldman sums in our DFT code, 4 runs (100 atoms): 1,039 to 2,820 s each on 16 vCPUs (AMD EPYC).", "r²SCAN+rVV10 relaxation, perturbation theory with a field and Allen–Feldman sums in our DFT code, 3 runs (100 atoms): 2,902 to 3,502 s each on 16 vCPUs (AMD EPYC)."]}